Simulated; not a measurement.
{"material": "TaV₂ on diamond(111)", "family": "contacts to diamond", "design": {"semiconductor": "diamond", "face": "(111)", "contact": "TaV2", "termination": null}, "name": "TaV₂ on diamond(111)", "semiconductor": "diamond", "semiconductor_face": "(111)", "contact": "TaV2", "contact_structure": "relaxed from COD 1527465", "contact_space_group": "Fd-3m", "spin": "none, so any magnetic order is left out", "terminating_element": null, "segregated_element": null, "method": "Periodic cells of alternating semiconductor and contact, each with two interfaces and its own orientation of the contact, which takes the strain. The learned potential PET-MAD chose each cell's endings and arrangement. Our DFT code then relaxed all but the semiconductor's middle in r²SCAN (PAW, 480 eV). A barrier joins r²SCAN's Fermi level to the bulk's HSE06 band edges through the electrostatic potential in that middle, with spin–orbit coupling in the valence edge. It and the interface energy are means of the cell's two interfaces. The interface energy is against the bulk semiconductor and the strained contact, whose strain energy is the learned potential's, at the chemical potentials given, which are in the middle of any range that is left free, and against the pure element for any added atoms. That with no reservoir has each cell at the potentials that favour it least, of those that the two crystals allow. A relaxation has settled once its forces are under 0.12 eV/Å and the next step promises under 0.03 eV, or once they are under 0.35 eV/Å and two steps have gained under 0.03 eV.", "check_against_measurements": {"summary": "This method failed its comparison with measurements on such contacts. Against published hole barriers of 38 contacts on bare or terminated diamond, it was 0.62 eV off (root mean square), and 0.31 eV too high on average. The difference between two contacts or terminations was 0.66 eV off, which ties with the 0.67 eV of predicting none. Compounds and interface energies are unchecked. That comparison came before terminated faces were made to keep their order, and a rerun of most of those cases was no better. The calculated gap is 5.30 eV, against a measured 5.47 (as quoted by Baumann and Nemanich, Journal of Applied Physics 83, 2072, 1998). So these values are this method's, and aren't known to be a real contact's.", "properties": {}}, "notes": ["every interface is clean and at 0 K; the search lets the outer 3 to 4 Å of each crystal mix, which for a reactive metal can take up most or all of the contact, as that may be only 11 Å thick", "the search is short and can miss the lowest arrangement, and the barriers have no image lowering or band bending", "the k-mesh is shifted to leave out the zone's centre, so states at a band's very edge aren't sampled; a negative barrier means that the Fermi level lies in the band, and its size is rough", "VASP supplied the band edges' small steps from the k-mesh to the true extrema, and the spin–orbit shift"], "electron_barrier_eV": 3.57, "hole_barrier_eV": 1.73, "hse06_band_gap_eV": 5.3, "interface_energy_J_per_m2": 2.01, "interface_energy_with_no_reservoir_J_per_m2": 2.11, "values_are": "means over the cells", "cells_without_a_result": 0, "barrier_standard_error_eV": 0.1, "barrier_standard_error_is": "from the 0.14 eV by which such a contact's cells usually scatter", "chemical_potentials_against_the_elements_eV": {"C": 0.0, "Ta": -0.18, "V": -0.09}, "cells": [{"contact_face": "(111)", "contact_strains_percent": [0.3, 0.3], "area_angstrom2": 22.0, "formula": "C72Ta6V15", "electron_barrier_eV": 3.62, "hole_barrier_eV": 1.68, "interface_energy_J_per_m2": 1.97, "k_mesh": [6, 6, 1], "largest_force_eV_per_angstrom": 0.243, "relaxation_settled": true, "thickest_mixed_layer_angstrom": 0.0, "contact_atoms": 21, "contact_atoms_over_3.6_angstrom_from_the_semiconductors": 13, "structure_from_the_learned_potential": {"lattice_angstrom": [[5.035, 0.0, 0.0], [-2.518, 4.361, 0.0], [-1.273, 0.716, 32.705]], "species": ["Ta", "V", "Ta", "V", "V", "V", "C", "C", "C", "C", "C", "C", "C", "C", "C", "C", "C", "C", "C", "C", "C", "C", "C", "C", "C", "C", "C", "C", "C", "C", "C", "C", "C", "C", "C", "C", "C", "C", "C", "C", "C", "C", "C", "C", "C", "C", "C", "C", "C", "C", "C", "C", "C", "C", "C", "C", "C", "C", "C", "C", "C", "C", "C", "C", "C", "C", "C", "C", "C", "C", "C", "C", "C", "C", "C", "C", "C", "C", "V", "V", "V", "Ta", "V", "Ta", "V", "V", "V", "Ta", "V", "Ta", "V", "V", "V"], "cartesian_positions_angstrom": [[2.523, 0.005, -12.786], [2.522, 2.912, -12.278], [0.006, 1.458, -11.797], [1.231, 3.654, -10.147], [2.523, 1.422, -10.148], [-1.222, 3.656, -10.146], [1.263, 0.729, -8.472], [0.003, 2.912, -8.467], [3.775, 0.728, -8.468], [2.52, 2.908, -8.463], [0.002, 1.455, -8.009], [2.519, 1.446, -7.961], [1.255, 3.64, -7.964], [-1.25, 3.641, -7.964], [0.003, 1.454, -6.431], [2.523, 1.456, -6.406], [1.263, 3.635, -6.411], [-1.26, 3.638, -6.411], [0.003, 0.008, -5.91], [1.264, 2.178, -5.906], [-1.25, 2.184, -5.911], [2.52, 0.002, -5.906], [1.262, 2.178, -4.363], [3.774, 2.181, -4.363], [2.518, 4.36, -4.364], [2.518, -0.004, -4.363], [1.261, 0.725, -3.852], [0.0, 2.904, -3.852], [3.776, 0.727, -3.85], [2.517, 2.907, -3.851], [1.259, 0.727, -2.313], [0.0, 2.907, -2.313], [3.777, 0.727, -2.313], [2.518, 2.907, -2.313], [2.518, 1.454, -1.799], [1.259, 3.634, -1.799], [0.0, 1.454, -1.799], [-1.259, 3.634, -1.799], [2.518, 1.454, -0.257], [1.259, 3.634, -0.257], [0.0, 1.454, -0.257], [-1.259, 3.634, -0.257], [-1.259, 2.18, 0.257], [-2.518, 4.361, 0.257], [1.259, 2.18, 0.257], [0.0, 4.361, 0.257], [-1.259, 2.18, 1.799], [-2.518, 4.361, 1.799], [1.259, 2.18, 1.799], [0.0, 4.361, 1.799], [0.0, 2.907, 2.313], [1.259, 0.727, 2.313], [2.518, 2.907, 2.313], [3.777, 0.727, 2.313], [-0.005, 2.907, 3.851], [1.256, 0.728, 3.855], [2.512, 2.905, 3.849], [3.776, 0.725, 3.852], [1.255, 3.632, 4.365], [-0.003, 1.454, 4.363], [2.519, 1.452, 4.365], [-1.266, 3.633, 4.366], [-0.011, 1.45, 5.907], [1.254, 3.63, 5.909], [-1.267, 3.628, 5.911], [2.516, 1.448, 5.909], [1.254, 2.174, 6.41], [2.511, 4.357, 6.41], [2.512, -0.006, 6.405], [-1.265, 2.175, 6.433], [1.254, 2.19, 7.971], [2.502, 4.359, 7.97], [-0.002, 4.356, 7.967], [3.773, 2.18, 8.01], [-0.002, 2.909, 8.475], [2.511, 2.91, 8.474], [1.252, 0.726, 8.471], [3.768, 0.722, 8.473], [1.254, 2.216, 10.153], [0.026, 4.345, 10.152], [2.484, 4.345, 10.153], [3.775, 2.18, 11.8], [1.254, 0.722, 12.285], [1.257, 3.631, 12.782], [-1.266, 3.628, 14.303], [-0.006, 1.45, 14.302], [2.515, 1.452, 14.302], [1.254, 3.631, 15.845], [3.769, 2.177, 16.357], [1.254, 0.723, 16.859], [3.767, 0.722, 18.406], [2.511, 2.901, 18.404], [-0.009, 2.902, 18.407]]}, "structure_relaxed_in_r2scan": {"lattice_angstrom": [[5.035, 0.0, 0.0], [-2.518, 4.361, 0.0], [-1.273, 0.733, 32.573]], "species": ["Ta", "V", "Ta", "V", "V", "V", "C", "C", "C", "C", "C", "C", "C", "C", "C", "C", "C", "C", "C", "C", "C", "C", "C", "C", "C", "C", "C", "C", "C", "C", "C", "C", "C", "C", "C", "C", "C", "C", "C", "C", "C", "C", "C", "C", "C", "C", "C", "C", "C", "C", "C", "C", "C", "C", "C", "C", "C", "C", "C", "C", "C", "C", "C", "C", "C", "C", "C", "C", "C", "C", "C", "C", "C", "C", "C", "C", "C", "C", "V", "V", "V", "Ta", "V", "Ta", "V", "V", "V", "Ta", "V", "Ta", "V", "V", "V"], "cartesian_positions_angstrom": [[2.525, -0.002, -12.715], [2.527, 2.904, -12.206], [0.006, 1.452, -11.721], [1.221, 3.657, -10.205], [2.518, 1.404, -10.205], [-1.215, 3.66, -10.205], [1.261, 0.726, -8.476], [0.001, 2.908, -8.479], [3.777, 0.726, -8.478], [2.519, 2.907, -8.492], [0.001, 1.454, -8.015], [2.52, 1.445, -7.972], [1.253, 3.638, -7.972], [-1.25, 3.637, -7.972], [0.003, 1.452, -6.432], [2.519, 1.452, -6.417], [1.262, 3.636, -6.417], [-1.256, 3.637, -6.416], [0.002, 0.0, -5.911], [1.261, 2.182, -5.917], [-1.257, 2.181, -5.921], [2.521, -0.0, -5.906], [1.258, 2.183, -4.37], [3.779, 2.183, -4.374], [2.52, 4.363, -4.364], [2.519, 0.001, -4.36], [1.26, 0.73, -3.854], [-0.001, 2.907, -3.854], [3.778, 0.732, -3.856], [2.519, 2.906, -3.857], [1.259, 0.727, -2.313], [0.0, 2.907, -2.313], [3.777, 0.727, -2.313], [2.518, 2.907, -2.313], [2.518, 1.454, -1.799], [1.259, 3.634, -1.799], [0.0, 1.454, -1.799], [-1.259, 3.634, -1.799], [2.518, 1.454, -0.257], [1.259, 3.634, -0.257], [0.0, 1.454, -0.257], [-1.259, 3.634, -0.257], [-1.259, 2.18, 0.257], [-2.518, 4.361, 0.257], [1.259, 2.18, 0.257], [0.0, 4.361, 0.257], [-1.259, 2.18, 1.799], [-2.518, 4.361, 1.799], [1.259, 2.18, 1.799], [0.0, 4.361, 1.799], [0.0, 2.907, 2.313], [1.259, 0.727, 2.313], [2.518, 2.907, 2.313], [3.777, 0.727, 2.313], [-0.004, 2.908, 3.856], [1.258, 0.727, 3.856], [2.518, 2.908, 3.858], [3.775, 0.73, 3.855], [1.256, 3.636, 4.364], [-0.002, 1.455, 4.371], [2.516, 1.455, 4.369], [-1.261, 3.635, 4.371], [-0.005, 1.461, 5.92], [1.255, 3.64, 5.91], [-1.261, 3.636, 5.919], [2.52, 1.462, 5.918], [1.257, 2.186, 6.416], [2.514, 4.366, 6.417], [2.515, 0.008, 6.418], [-1.26, 2.186, 6.444], [1.254, 2.191, 7.974], [2.509, 4.362, 7.973], [0.002, 4.362, 7.976], [3.773, 2.185, 8.028], [-0.002, 2.914, 8.482], [2.51, 2.913, 8.481], [1.254, 0.732, 8.498], [3.773, 0.728, 8.48], [1.255, 2.236, 10.209], [0.034, 4.344, 10.21], [2.47, 4.34, 10.209], [3.764, 2.189, 11.726], [1.243, 0.737, 12.212], [1.245, 3.644, 12.721], [-1.274, 3.641, 14.24], [-0.015, 1.464, 14.243], [2.505, 1.465, 14.241], [1.246, 3.642, 15.781], [3.765, 2.188, 16.29], [1.248, 0.734, 16.798], [3.769, 0.735, 18.339], [2.51, 2.912, 18.336], [-0.011, 2.91, 18.339]]}}, {"contact_face": "(111)", "contact_strains_percent": [0.3, 0.3], "area_angstrom2": 22.0, "formula": "C72Ta6V15", "electron_barrier_eV": 3.53, "hole_barrier_eV": 1.77, "interface_energy_J_per_m2": 2.05, "k_mesh": [6, 6, 1], "largest_force_eV_per_angstrom": 0.289, "relaxation_settled": true, "thickest_mixed_layer_angstrom": 0.0, "contact_atoms": 21, "contact_atoms_over_3.6_angstrom_from_the_semiconductors": 13, "structure_from_the_learned_potential": {"lattice_angstrom": [[5.035, 0.0, 0.0], [-2.518, 4.361, 0.0], [1.254, 0.718, 32.712]], "species": ["Ta", "V", "Ta", "V", "V", "V", "C", "C", "C", "C", "C", "C", "C", "C", "C", "C", "C", "C", "C", "C", "C", "C", "C", "C", "C", "C", "C", "C", "C", "C", "C", "C", "C", "C", "C", "C", "C", "C", "C", "C", "C", "C", "C", "C", "C", "C", "C", "C", "C", "C", "C", "C", "C", "C", "C", "C", "C", "C", "C", "C", "C", "C", "C", "C", "C", "C", "C", "C", "C", "C", "C", "C", "C", "C", "C", "C", "C", "C", "V", "V", "V", "Ta", "V", "Ta", "V", "V", "V", "Ta", "V", "Ta", "V", "V", "V"], "cartesian_positions_angstrom": [[0.005, 2.908, -12.781], [5.039, -0.001, -12.296], [2.521, 1.456, -11.801], [1.275, 3.639, -10.15], [-1.266, 3.638, -10.15], [0.004, 1.441, -10.15], [1.259, 0.725, -8.472], [2.52, 2.908, -8.472], [3.784, 0.722, -8.471], [0.004, 2.904, -8.465], [2.522, 1.451, -8.007], [-1.265, 3.637, -7.969], [1.272, 3.636, -7.965], [0.003, 1.439, -7.966], [2.519, 1.454, -6.427], [1.261, 3.636, -6.408], [-1.259, 3.638, -6.411], [0.001, 1.453, -6.41], [-1.261, 2.181, -5.911], [2.52, 0.006, -5.908], [1.263, 2.179, -5.907], [5.036, 0.002, -5.907], [-1.26, 2.176, -4.368], [0.0, 4.363, -4.364], [1.261, 2.176, -4.36], [2.52, 4.36, -4.364], [1.259, 0.726, -3.852], [0.001, 2.904, -3.853], [3.779, 0.726, -3.846], [2.518, 2.904, -3.855], [1.259, 0.727, -2.313], [0.0, 2.907, -2.313], [3.777, 0.727, -2.313], [2.518, 2.907, -2.313], [2.518, 1.454, -1.799], [1.259, 3.634, -1.799], [0.0, 1.454, -1.799], [-1.259, 3.634, -1.799], [2.518, 1.454, -0.257], [1.259, 3.634, -0.257], [0.0, 1.454, -0.257], [-1.259, 3.634, -0.257], [-1.259, 2.18, 0.257], [-2.518, 4.361, 0.257], [1.259, 2.18, 0.257], [0.0, 4.361, 0.257], [-1.259, 2.18, 1.799], [-2.518, 4.361, 1.799], [1.259, 2.18, 1.799], [0.0, 4.361, 1.799], [0.0, 2.907, 2.313], [1.259, 0.727, 2.313], [2.518, 2.907, 2.313], [3.777, 0.727, 2.313], [0.004, 2.905, 3.853], [1.26, 0.727, 3.848], [2.516, 2.908, 3.854], [3.774, 0.728, 3.853], [1.26, 3.635, 4.362], [-1.259, 3.631, 4.364], [2.517, 1.458, 4.367], [-0.0, 1.451, 4.364], [1.256, 3.635, 5.906], [2.514, 1.456, 5.911], [-1.256, 3.63, 5.91], [-0.007, 1.45, 5.904], [5.036, -0.006, 6.406], [1.252, 2.182, 6.408], [2.516, 0.002, 6.408], [3.775, 2.178, 6.433], [5.026, -0.008, 7.968], [1.259, 2.189, 7.969], [2.53, -0.009, 7.967], [3.775, 2.181, 8.015], [1.262, 0.721, 8.465], [3.776, 0.719, 8.472], [2.512, 2.908, 8.476], [0.005, 2.908, 8.472], [5.026, -0.01, 10.151], [2.532, -0.009, 10.152], [1.259, 2.191, 10.152], [-1.252, 2.175, 11.8], [1.263, 3.627, 12.299], [1.264, 0.72, 12.771], [3.778, 0.722, 14.302], [0.002, 2.899, 14.303], [2.523, 2.898, 14.304], [1.262, 0.72, 15.846], [3.778, 2.173, 16.356], [1.261, 3.627, 16.861], [-1.26, 3.625, 18.406], [2.52, 1.447, 18.406], [-0.002, 1.446, 18.408]]}, "structure_relaxed_in_r2scan": {"lattice_angstrom": [[5.035, 0.0, 0.0], [-2.518, 4.361, 0.0], [1.267, 0.715, 32.598]], "species": ["Ta", "V", "Ta", "V", "V", "V", "C", "C", "C", "C", "C", "C", "C", "C", "C", "C", "C", "C", "C", "C", "C", "C", "C", "C", "C", "C", "C", "C", "C", "C", "C", "C", "C", "C", "C", "C", "C", "C", "C", "C", "C", "C", "C", "C", "C", "C", "C", "C", "C", "C", "C", "C", "C", "C", "C", "C", "C", "C", "C", "C", "C", "C", "C", "C", "C", "C", "C", "C", "C", "C", "C", "C", "C", "C", "C", "C", "C", "C", "V", "V", "V", "Ta", "V", "Ta", "V", "V", "V", "Ta", "V", "Ta", "V", "V", "V"], "cartesian_positions_angstrom": [[-0.008, 2.914, -12.703], [5.028, 0.007, -12.246], [2.514, 1.458, -11.705], [1.277, 3.643, -10.201], [-1.276, 3.645, -10.201], [0.003, 1.435, -10.201], [1.256, 0.726, -8.48], [2.518, 2.91, -8.481], [3.777, 0.728, -8.48], [0.003, 2.907, -8.492], [2.515, 1.455, -8.016], [-1.264, 3.636, -7.974], [1.266, 3.639, -7.973], [0.0, 1.447, -7.971], [2.516, 1.452, -6.431], [1.254, 3.634, -6.413], [-1.256, 3.631, -6.414], [-0.001, 1.456, -6.411], [-1.263, 2.176, -5.915], [2.518, 0.003, -5.911], [1.26, 2.18, -5.913], [5.034, -0.001, -5.915], [-1.26, 2.179, -4.369], [0.0, 4.362, -4.366], [1.261, 2.18, -4.363], [2.517, 4.362, -4.368], [1.26, 0.727, -3.855], [-0.001, 2.906, -3.859], [3.775, 0.728, -3.852], [2.519, 2.907, -3.855], [1.259, 0.727, -2.313], [0.0, 2.907, -2.313], [3.777, 0.727, -2.313], [2.518, 2.907, -2.313], [2.518, 1.454, -1.799], [1.259, 3.634, -1.799], [0.0, 1.454, -1.799], [-1.259, 3.634, -1.799], [2.518, 1.454, -0.257], [1.259, 3.634, -0.257], [0.0, 1.454, -0.257], [-1.259, 3.634, -0.257], [-1.259, 2.18, 0.257], [-2.518, 4.361, 0.257], [1.259, 2.18, 0.257], [0.0, 4.361, 0.257], [-1.259, 2.18, 1.799], [-2.518, 4.361, 1.799], [1.259, 2.18, 1.799], [0.0, 4.361, 1.799], [0.0, 2.907, 2.313], [1.259, 0.727, 2.313], [2.518, 2.907, 2.313], [3.777, 0.727, 2.313], [-0.002, 2.911, 3.857], [1.258, 0.729, 3.854], [2.516, 2.903, 3.858], [3.778, 0.723, 3.856], [1.259, 3.631, 4.368], [-1.264, 3.636, 4.362], [2.52, 1.45, 4.369], [-0.002, 1.456, 4.369], [1.26, 3.634, 5.917], [2.526, 1.452, 5.916], [-1.261, 3.632, 5.908], [-0.0, 1.461, 5.916], [5.041, 0.007, 6.415], [1.265, 2.174, 6.416], [2.511, -0.001, 6.413], [3.778, 2.185, 6.432], [5.028, -0.003, 7.976], [1.257, 2.188, 7.977], [2.52, -0.002, 7.973], [3.777, 2.178, 8.022], [1.257, 0.727, 8.495], [3.773, 0.72, 8.484], [2.516, 2.909, 8.486], [0.002, 2.913, 8.483], [5.015, -0.007, 10.205], [2.533, -0.009, 10.206], [1.254, 2.2, 10.205], [-1.257, 2.178, 11.711], [1.264, 3.629, 12.251], [1.264, 0.721, 12.709], [3.781, 0.726, 14.259], [-0.0, 2.898, 14.259], [2.525, 2.9, 14.258], [1.262, 0.721, 15.796], [3.779, 2.175, 16.304], [1.26, 3.629, 16.81], [-1.258, 3.624, 18.347], [2.523, 1.452, 18.347], [-0.002, 1.45, 18.349]]}}], "notes_on_the_results": {"notes": ["the search could add or remove atoms at the chemical potentials given, as if from a reservoir, and the interface energy includes what that gained; had the two crystals been their only source, with pure elements left over, the same cells would give 2.11 J/m², or less if those elements reacted in turn"]}, "run_times": ["structure search with the learned potential PET-MAD, 2 runs (93 atoms): 405 to 874 s each on 16 vCPUs (AMD EPYC, Intel Xeon).", "r²SCAN relaxation in our DFT code, 2 runs (93 atoms): 165 to 296 s each on 16 vCPUs (Intel Xeon).", "r²SCAN single point in our DFT code (93 atoms): 254 s on 16 vCPUs (Intel Xeon).", "r²SCAN single point in our DFT code (93 atoms): 69 s on 16 vCPUs (Intel Xeon)."]}